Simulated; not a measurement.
{"formula": "SrAu2O4", "space_group": "I4_1/a", "property": "point defect", "of": {"defect": "Li on Sr's site"}, "method": {"name": "HSE06 supercell at one k-point, with the atoms held where r²SCAN left them after a search in PBEsol, and corrected for its size", "program": "VASP 6.6.1, with our DFT code for the band gap and the permittivities, and pydefect 0.10.1 for the correction", "known_error": "Only two deep acceptors' levels were checked, which were 0.06 and 0.13 eV deeper than measured; it binds localised holes less deeply than our study in r²SCAN, by up to 2 eV in the widest gaps."}, "notes": ["Charges from +1 to −1 were calculated, in a supercell of 70 atoms whose images lie 10.2 Å apart. There, at one mean-value k-point, away from Γ, VASP relaxed ten defect structures with PBEsol, and then, with r²SCAN, the best at each charge that the defect held. A relaxation stops, often at its first step in the second functional, once it is predicted to gain under 4 meV more in the first or 8 meV in the second, and that gain is counted. One that runs out of steps may have up to 50 meV left. The size correction (after Kumagai and Oba) uses a static permittivity of 8.9 to 10.8 by axis.", "Only the nearest neighbours are listed, so longer bonds may be left out.", "The remaining notes are on the crystal's structure and ground state.", "In our tests on compounds of Rh, Ir, Pd, Pt or Au with oxygen or a halogen, the gap in r²SCAN was typically 30 to 50% narrower than HSE06's, which may itself be too wide.", "With spin–orbit coupling a gap in r²SCAN is usually too narrow, so it needn't be nearer the real one than the gap without."], "caution": "Some of these results are doubtful; see the notes after them.", "values": {"host_band_gap_eV": 3.25, "stable_charges": [0, -1], "further_charges_may_be_stable": true, "transition_levels": [{"charges": "0/-1", "above_valence_band_eV": 0.66, "below_conduction_band_eV": 2.6}]}, "structure": {"origin_choice": 2, "cell": {"a": 6.213, "c": 10.188}, "sites": [["Sr", "4a", 0, 0.25, 0.125], ["Au", "8d", 0, 0, 0.5], ["O", "16f", 0.151, 0.4692, 0.3268]], "relaxed_in": "r²SCAN", "starting_structure": "a measured one from the Crystallography Open Database"}, "ground_state": {"method": "r²SCAN", "program": "our DFT code", "energy_above_hull_meV_per_atom": 0, "magnetic_order": "none"}, "notes_on_the_results": {"notes": ["VASP then ran HSE06 on three of the defect's structures and on the perfect cell, with the atoms held. Those are the states that were stable in r²SCAN or might become so, and the hybrid hasn't tested any other charge. The valence-band top is the perfect cell's highest level, moved by r²SCAN's step from its k-point to the true top, and the gap of 3.3 eV is HSE06's by our DFT code. These values leave out spin–orbit coupling, which narrows the ground state's gap by 0.11 eV.", "As the Fermi level rises through the gap, the defect's charge goes from 0 to −1. (0/−1) lies 0.66 eV above the valence-band top and 2.60 eV below the conduction-band bottom. No positive state was found to be stable in the gap (but no starting structure put a second hole into the first one's distortion).", "Counting from the valence-band top, the study from r²SCAN's energies, in the same gap, has (0/−1) at 0.63 eV. That study's energy at a charge of 0 isn't plain r²SCAN's, whose self-interaction tends to spread a carrier. The trapped hole's energy is taken from its orbital, as calculated in the same structure without that carrier.", "At a charge of −1, it has 4 O at 2.13 to 2.64 Å, where Sr had 8 O at 2.61 to 2.64 Å (of which 4 O are now 2.91 to 3.22 Å away), and lies 0.7 Å off the site. At a charge of 0, with one unpaired electron and 56% of the atoms' spin on one O, it has 4 O at 2.11 to 2.61 Å, where Sr had 8 O at 2.61 to 2.64 Å (of which 4 O are now 2.87 to 3.22 Å away), and lies 0.7 Å off the site.", "With self-interaction taken out, the study in r²SCAN traps a hole 0.63 eV from the valence-band top, at a charge of 0. Methods can differ by half an eV or more on such a carrier, even on one structure.", "HSE06 often makes so wide a gap too narrow, by a few tenths of an eV or, in the widest, by over 2 eV, so levels may lie further from one edge or both than is given, and one just inside the true gap may be missed."]}, "run_times": {"this_property": ["Our DFT code, r²SCAN single point (14 atoms, 4×4×4 k-mesh): 8 s on 4 vCPUs (AMD EPYC).", "Our DFT code, HSE06 single point with band energies (14 atoms, 4×4×4 k-mesh, bands at 2 k-points): 44 s on 16 vCPUs (AMD EPYC).", "Our DFT code, r²SCAN single point with band energies (14 atoms, 5×5×5 k-mesh, bands at 4 k-points): 10 s on 4 vCPUs (AMD EPYC).", "Our DFT code, r²SCAN DFPT Γ-point phonons, permittivity and Born charges with their ground state (14 atoms, 75 k-points, further k-points of its own for the field's response): 20 s on 16 vCPUs (AMD EPYC).", "pydefect, finite-size charge corrections, 21 runs: 2 to 3 s each on 4 vCPUs (AMD EPYC), summing to 50 s.", "Its runs, timed or not, include those on the perfect crystal, and the semilocal search for the defect's structures."]}}